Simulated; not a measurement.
{"formula": "Ba3Ca2Mg2Au4", "space_group": "P-3m1", "property": "electric field gradients and quadrupole couplings", "method": {"name": "r²SCAN", "program": "dft", "known_error": "These runs use's own PAW data, which differ from the ground state's."}, "notes": ["The gradients are for atoms at rest. Vzz is the tensor's principal value of largest size. A coupling is the size of eQVzz/h, for the isotope's tabulated quadrupole moment Q (Stone, IAEA, INDC(NDS)-0833, 2021). A site's number counts its element's sites in the structure's order.", "Spin–orbit coupling is left out, which can move the gradients at and beside Au. In our tests it moved some heavy elements' by next to nothing, and Bi's in Bi₂Se₃ by over half."], "caution": "Some of these results are doubtful; see the notes after them.", "structure": {"cell": {"a": 4.832, "c": 17.573}, "sites": [["Ba", "1a", 0, 0, 0], ["Ba", "2c", 0, 0, 0.2672], ["Ca", "2d", "1/3", "2/3", 0.4377], ["Mg", "2d", "1/3", "2/3", 0.8644], ["Au", "2d", "1/3", "2/3", 0.1337], ["Au", "2d", "1/3", "2/3", 0.618]], "relaxed_in": "r²SCAN", "starting_structure": "a calculated one from the Alexandria database"}, "values": {"sites": {"Ba1": {"Vzz_1e21_V_per_m2": -6.11, "asymmetry": 0.0, "isotope": "137Ba", "quadrupole_coupling_size_MHz": 34.9, "highest_NQR_line_MHz": 17.4}, "Ba2": {"Vzz_1e21_V_per_m2": -0.57, "asymmetry": 0.0, "isotope": "137Ba", "quadrupole_coupling_size_MHz": 3.28, "highest_NQR_line_MHz": 1.64}, "Ca": {"Vzz_1e21_V_per_m2": 0.9, "asymmetry": 0.0, "isotope": "43Ca", "quadrupole_coupling_size_MHz": 0.891, "highest_NQR_line_MHz": 0.191}, "Mg": {"Vzz_1e21_V_per_m2": 2.13, "asymmetry": 0.0, "isotope": "25Mg", "quadrupole_coupling_size_MHz": 10.3, "highest_NQR_line_MHz": 3.08}, "Au1": {"Vzz_1e21_V_per_m2": 18.8, "asymmetry": 0.0, "Vzz_axis": "along c", "isotope": "197Au", "quadrupole_coupling_size_MHz": 249, "highest_NQR_line_MHz": 124}, "Au2": {"Vzz_1e21_V_per_m2": -7.34, "asymmetry": 0.0, "Vzz_axis": "along c (towards a neighbouring Ca)", "isotope": "197Au", "quadrupole_coupling_size_MHz": 97.1, "highest_NQR_line_MHz": 48.6}}}, "ground_state": {"method": "r²SCAN", "program": "dft", "energy_above_hull_meV_per_atom": 91, "magnetic_order": "none"}, "notes_on_the_results": {"notes": ["By Löwdin's projections in the DFT code, Au1's d orbitals hold 9.78 electrons, and dxy + dx²−y² − (dxz + dyz)/2 − dz² is −0.01, with z along the axis of Vzz; Au2's d orbitals hold 9.70 electrons, and dxy + dx²−y² − (dxz + dyz)/2 − dz² is 0.00, with z along the axis of Vzz. These counts move charge from anions to cations, so they compare only between sites with like neighbours, and to about 0.03 electron. A positive imbalance makes Vzz more positive, but uneven p orbitals, which aren't counted, often outweigh it.", "The gradient at Au1 and Au2 is less sure than the known error says. Those of linear gold(I) were 11 to 38% too small, and those of square-planar gold(III) up to 1.9 mm/s off, most of all where the measured one is near zero.", "At Ba1, Ba2, Ca and Mg, a coarser mesh of k-points may change the gradient by up to a quarter, or by 0.04 × 10²¹ V/m² where it is small."]}, "run_times": {"this_property": ["r²SCAN single point with electric field gradients (11 atoms, 676 k-points): 66 s on 4 vCPUs (Intel Xeon).", "r²SCAN single point with electric field gradients on a coarser k-mesh as a check (11 atoms, 300 k-points): 42 s on 4 vCPUs (Intel Xeon).", "r²SCAN single point (11 atoms, 300 k-points): 32 s on 4 vCPUs (AMD EPYC).", "Together these used 9.3 vCPU-minutes."]}}